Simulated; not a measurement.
{"formula": "NaH", "space_group": "Fm-3m", "property": "relaxed structure and ground state", "method": {"name": "HSEsol", "program": "dft", "in_general": "The crystal is relaxed with density functional theory in a plane-wave PAW code, using HSEsol, a hybrid of PBEsol with a quarter of exact exchange at short range, with spin. DFT starts from a learned potential's guess (PET-MAD or PET-OMat) where that lies near the starting structure, and from the starting structure too where the guess goes far. A few collinear magnetic orders are tried wherever a moment survives, and the relaxation keeps the starting symmetry unless such an order lowers it. All this is at 0 K, for perfectly ordered crystals, without zero-point energy, spin–orbit coupling, a Hubbard U or long-range dispersion forces. Here r²SCAN relaxes each crystal first and searches its magnetic orders. HSEsol then relaxes it again on a coarser k-mesh, and its energy is corrected to the usual mesh by the change that r²SCAN shows between the two. In HSE06, where we tested it, that leaves an error of about 2 meV per atom in an insulator, and up to 20 in a metal. Where both functionals give a crystal no moments and a gap of over 0.15 eV, and r²SCAN shows that the coarser mesh displaces its structure, that is corrected in the same way.", "caveats": ["HSEsol keeps HSE06's screening length, which HSE06's authors chose partly by its agreement with 13 solids' measured band gaps, and this crystal may have been among them."]}, "structure": {"cell": {"a": 4.778}, "sites": [["Na", "4a", 0, 0, 0], ["H", "4b", 0.5, 0.5, 0.5]], "relaxed_in": "HSEsol", "starting_structure": "a measured one from the Crystallography Open Database", "before_relaxation": {"space_group": "Fm-3m", "cell": {"a": 4.88}, "sites": [["Na", "4a", 0, 0, 0], ["H", "4b", 0.5, 0.5, 0.5]]}}, "values": {"volume_Å3_per_atom": 13.64, "density_g_per_cm3": 1.46, "formation_energy_eV_per_atom": -0.25, "band_gap_eV": 4.72, "least_direct_gap_eV": 5.72, "magnetic_order": "none"}, "measured": ["Measured at an unlisted temperature: a = 4.880 Å (Wyckoff, Crystal Structures, volume 1, 1963; COD 9008680). The relaxed volume is 6.1% smaller."], "notes_on_the_results": {"notes": ["Relaxed NaH: space group Fm-3m, 2 atoms in the primitive cell, 13.64 Å³ per atom, 1.46 g/cm³", "Neighbours: Na has 6 H at 2.39 Å [NaH₆ octahedron]. H has 6 Na at 2.39 Å. The shortest Na–Na distance is 3.38 Å.", "Formation energy: −0.250 eV per atom, from bcc Na (space group Im-3m) and H₂ molecules.", "Magnetism: no moments.", "r²SCAN had relaxed the crystal to 13.77 Å³ per atom.", "Band gap (HSEsol): 4.72 eV, indirect, from W to L. The least direct gap is 5.72 eV, at L. On this structure r²SCAN's gap is 4.42 eV, and its least direct gap is 5.29 eV."]}, "run_times": {"this_calculation": ["r²SCAN single point, 4 runs (2 atoms): from 1 s (7×7×7 k-mesh, spin-polarised) to 1 s (5×5×5 k-mesh) on 4 vCPUs (Intel Xeon), summing to 4 s.", "r²SCAN relaxation (2 atoms, 7×7×7 k-mesh, 3 steps): 1 s on 4 vCPUs (Intel Xeon).", "HSEsol relaxation (2 atoms, 5×5×5 k-mesh, 3 steps): 15 s on 16 vCPUs (Intel Xeon).", "r²SCAN single point with band energies, 2 runs (2 atoms, 7×7×7 k-mesh): 1 s (bands at 74 k-points) and 1 s (bands at 6 k-points) on 4 vCPUs (Intel Xeon).", "HSEsol single point with band energies (2 atoms, 6×6×6 k-mesh, bands at 1 k-point): 2 s on 16 vCPUs (AMD EPYC).", "Together these used 5.0 vCPU-minutes."]}}